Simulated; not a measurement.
{"series": "Ru on W's site in different crystals", "what_changes": "the host, in order of its band gap", "about": "These values are gathered from the members' own records, and the series may have further members that aren't given here. A pair of members is compared in the methods that have both. The methods disagree on it if two put it in opposite orders, each by more than any stated margin, and it's otherwise too close to tell if one is within that margin. Signs are counted likewise. A percentage is null where the mean size is within the margin. Agreement between methods doesn't show that they're right.", "quantities": [{"quantity": "the donor level, at which it stops being positive, in eV below the conduction-band bottom", "methods_and_checks": ["Each member is one guest atom in a supercell at one k-point, corrected for the cell's size, and usually by a larger cell in r²SCAN, which in narrow gaps has four. With VASP its structures were searched for in PBEsol and relaxed in r²SCAN, with rVV10 where that is named. The hybrids HSE06 and DD-RSH-CAM, in our DFT code, start mainly from those and from each other's, and r²SCAN's levels are set against HSE06's band edges, so the three aren't independent. Spin–orbit coupling is left out. Where an element has several sites, members may be on different ones. A value that isn't settled is left out, and the members' own records have further doubts. On 104 measured levels r²SCAN was 14% of the gap off on average, which passed our mark. It missed on 3d metals on a site and in Ge. On 105 measured levels HSE06 was 13% of the gap off on average, which passed our mark. It missed on 3d metals on a site, on interstitials and in Ge. On 98 measured levels DD-RSH-CAM was 16% of the gap off on average, which passed our mark. It missed on 3d metals on a site, on interstitials, in Ge, on single acceptors, on interstitial hydrogen and on 3d metals. The tests of the method as it's run here weren't blind: the calculation, and our rules for which values count, were refined after results on those cases had been seen, though nothing was fitted to them. In earlier blind tests against measurement, all three passed our mark on hydrogen and missed it on single donors, and r²SCAN passed it on 3d metals and missed it on single acceptors. A level in the gap is never negative, so the tally of signs says nothing here."], "members": [{"member": "WSe2 (P6_3/mmc)", "r²SCAN+rVV10": 0.86, "HSE06": 0.99, "DD-RSH-CAM": 0.97}, {"member": "WS2 (P6_3/mmc)", "r²SCAN+rVV10": 1.02, "HSE06": 1.2, "DD-RSH-CAM": 1.19}, {"member": "WO3 (P2_1/c)", "r²SCAN": 1.82, "HSE06": 2.21, "DD-RSH-CAM": 2.44}], "agreement": {"margin": 0.05, "all methods": {"on_each_member's_sign": {"agree": 3, "disagree": 0}, "on_each_pair's_order": {"agree": 3, "disagree": 0}}, "DD-RSH-CAM against HSE06": {"on_each_member's_sign": {"agree": 3, "disagree": 0}, "on_each_pair's_order": {"agree": 3, "disagree": 0}, "mean_difference": 0.0667, "mean_absolute_difference_as_percent_of_the_mean_size": 5.9, "mean_absolute_difference_in_changes_between_members_as_percent_of_their_mean_size": 20.5}, "r²SCAN+rVV10 against HSE06": {"on_each_member's_sign": {"agree": 2, "disagree": 0}, "on_each_pair's_order": {"agree": 1, "disagree": 0}, "mean_difference": -0.155, "mean_absolute_difference_as_percent_of_the_mean_size": 14.2, "mean_absolute_difference_in_changes_between_members_as_percent_of_their_mean_size": 23.8}}}, {"quantity": "the acceptor level, at which it turns negative, in eV above the valence-band top", "methods_and_checks": ["Each member is one guest atom in a supercell at one k-point, corrected for the cell's size, and usually by a larger cell in r²SCAN, which in narrow gaps has four. With VASP its structures were searched for in PBEsol and relaxed in r²SCAN, with rVV10 where that is named. The hybrids HSE06 and DD-RSH-CAM, in our DFT code, start mainly from those and from each other's, and r²SCAN's levels are set against HSE06's band edges, so the three aren't independent. Spin–orbit coupling is left out. Where an element has several sites, members may be on different ones. A value that isn't settled is left out, and the members' own records have further doubts. On 104 measured levels r²SCAN was 14% of the gap off on average, which passed our mark. It missed on 3d metals on a site and in Ge. On 105 measured levels HSE06 was 13% of the gap off on average, which passed our mark. It missed on 3d metals on a site, on interstitials and in Ge. On 98 measured levels DD-RSH-CAM was 16% of the gap off on average, which passed our mark. It missed on 3d metals on a site, on interstitials, in Ge, on single acceptors, on interstitial hydrogen and on 3d metals. The tests of the method as it's run here weren't blind: the calculation, and our rules for which values count, were refined after results on those cases had been seen, though nothing was fitted to them. In earlier blind tests against measurement, all three passed our mark on hydrogen and missed it on single donors, and r²SCAN passed it on 3d metals and missed it on single acceptors. A level in the gap is never negative, so the tally of signs says nothing here."], "members": [{"member": "WSe2 (P6_3/mmc)", "r²SCAN+rVV10": 1.27, "HSE06": 1.22, "DD-RSH-CAM": 1.19}, {"member": "WS2 (P6_3/mmc)", "r²SCAN+rVV10": 1.3, "HSE06": 1.2, "DD-RSH-CAM": 1.2}, {"member": "WO3 (P2_1/c)", "r²SCAN": 1.56, "HSE06": 1.35, "DD-RSH-CAM": 1.73}], "agreement": {"margin": 0.05, "all methods": {"on_each_member's_sign": {"agree": 3, "disagree": 0}, "on_each_pair's_order": {"agree": 2, "disagree": 0, "too_close_to_tell": 1}}, "DD-RSH-CAM against HSE06": {"on_each_member's_sign": {"agree": 3, "disagree": 0}, "on_each_pair's_order": {"agree": 2, "disagree": 0, "too_close_to_tell": 1}, "mean_difference": 0.117, "mean_absolute_difference_as_percent_of_the_mean_size": 10.9, "mean_absolute_difference_in_changes_between_members_as_percent_of_their_mean_size": 273.3}, "r²SCAN+rVV10 against HSE06": {"on_each_member's_sign": {"agree": 2, "disagree": 0}, "on_each_pair's_order": {"agree": 0, "disagree": 0, "too_close_to_tell": 1}, "mean_difference": 0.075, "mean_absolute_difference_as_percent_of_the_mean_size": 6.2, "mean_absolute_difference_in_changes_between_members_as_percent_of_their_mean_size": null}}}, {"quantity": "formation energy from the elements at 0 K, with the Fermi level in mid-gap, in eV", "methods_and_checks": ["The guest comes from its element at 0 K, and any atom that it replaces returns to its own, so no compound limits their chemical potentials. The Fermi level is in the middle of HSE06's gap, and each method has its own lowest charge there. The elements have r²SCAN's structures and magnetic orders in each method, but for weak moments and moves worth under 0.05 eV, and any change that r²SCAN found in a larger supercell is added in each. Unless it's noted otherwise, the r²SCAN and rev-vdW-DF2 values are VASP's, shifted by our DFT code's difference from it on single points in r²SCAN. The HSE06 value comes from the same code and supercells as its levels, with no dispersion forces. The rev-vdW-DF2 value comes from single points in VASP on r²SCAN's structures and spins, at each charge within 0.5 eV of the lowest in r²SCAN. HSE06's and rev-vdW-DF2's formation energies haven't been checked against measurements."], "members": [{"member": "WSe2 (P6_3/mmc)", "note": "HSE06's value rests on elemental Ru and W, and a hybrid is poorly suited to a metal with partly filled d bands.", "r²SCAN+rVV10": 2.03, "HSE06": 1.8, "rev-vdW-DF2": 1.98}, {"member": "WS2 (P6_3/mmc)", "note": "HSE06's value rests on elemental Ru and W, and a hybrid is poorly suited to a metal with partly filled d bands.", "r²SCAN+rVV10": 2.92, "HSE06": 2.73, "rev-vdW-DF2": 2.87}, {"member": "WO3 (P2_1/c)", "note": "The charge in mid-gap is 0 in r²SCAN, −1 in HSE06, 0 in rev-vdW-DF2. HSE06's value rests on elemental Ru and W, and a hybrid is poorly suited to a metal with partly filled d bands.", "r²SCAN": 6.75, "HSE06": 6.61, "rev-vdW-DF2": 6.5}], "agreement": {"margin": 0.1, "all methods": {"on_each_member's_sign": {"agree": 3, "disagree": 0}, "on_each_pair's_order": {"agree": 3, "disagree": 0}}, "rev-vdW-DF2 against HSE06": {"on_each_member's_sign": {"agree": 3, "disagree": 0}, "on_each_pair's_order": {"agree": 3, "disagree": 0}, "mean_difference": 0.07, "mean_absolute_difference_as_percent_of_the_mean_size": 3.9, "mean_absolute_difference_in_changes_between_members_as_percent_of_their_mean_size": 6.0}, "r²SCAN+rVV10 against HSE06": {"on_each_member's_sign": {"agree": 2, "disagree": 0}, "on_each_pair's_order": {"agree": 1, "disagree": 0}, "mean_difference": 0.21, "mean_absolute_difference_as_percent_of_the_mean_size": 9.3, "mean_absolute_difference_in_changes_between_members_as_percent_of_their_mean_size": 4.3}}}]}